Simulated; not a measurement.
{"formula": "NaMo6Br13", "space_group": "P-1", "property": "effective masses", "method": {"name": "r²SCAN+U+rVV10 without spin–orbit coupling or phonons, as the bare bands' conductivity masses, averaged over each edge's carriers at 300 K", "program": "The DFT code and BoltzTraP2 26.3.1"}, "notes": ["A carrier's mass is the harmonic mean over directions.", "The distance to the next band is the least at one k-point, among the states within 0.1 eV of the edge.", "A density-of-states mass is that of one band with both spins which would hold as many carriers.", "The moments are held in their order, which a real crystal may have lost at 300 K. Another order, even of nearly the same energy, can halve or double a heavy mass.", "Values are capped at 50 mₑ. A heavier mass is only rough, and the interpolation's noise can make it far too light.", "These masses can depend strongly on the U, and with the same U two codes differed by a quarter in one of our tests. Real carriers in such a crystal may hop as small polarons, which are left out.", "Coordinates of k are in the reciprocal axes of the conventional cell.", "The remaining notes are on the crystal's structure and ground state.", "A U works against bonds between atoms of Mo or W, and favours moments in their place. There are such bonds in this crystal, whose energy above the hull may therefore be much too high, unless the competing phases have them too.", "r²SCAN+U+rVV10 can choose the wrong magnetic order, or give one to a crystal that really has none.", "A U can give moments to a compound with one d electron that really has none, as it does the metal SrVO₃, and VO₂, whose ions really pair."], "caution": "Some of these results are doubtful; see the notes after them.", "structure": {"cell": {"a": 9.303, "b": 9.433, "c": 14.582, "alpha": 96.79, "beta": 100.97, "gamma": 115.52}, "sites": [["Na", "2i", 0.0087, 0.2619, 0.227], ["Mo", "2i", 0.3026, 0.4924, 0.9386], ["Mo", "2i", 0.3137, 0.8822, 0.5401], ["Mo", "2i", 0.3708, 0.0429, 0.4046], ["Mo", "2i", 0.3991, 0.2767, 0.9752], ["Mo", "2i", 0.4448, 0.508, 0.1157], ["Mo", "2i", 0.4573, 0.8141, 0.4155], ["Br", "2i", 0.0288, 0.489, 0.8586], ["Br", "2i", 0.0495, 0.7103, 0.5914], ["Br", "2i", 0.1435, 0.7405, 0.3645], ["Br", "2i", 0.1449, 0.2728, 0.0291], ["Br", "2i", 0.1851, 0.0795, 0.2617], ["Br", "2i", 0.2296, 0.1161, 0.5298], ["Br", "2i", 0.2549, 0.262, 0.7972], ["Br", "2i", 0.2608, 0.9649, 0.9348], ["Br", "2i", 0.3444, 0.7174, 0.076], ["Br", "2i", 0.3786, 0.5343, 0.2909], ["Br", "2i", 0.4025, 0.6523, 0.5509], ["Br", "2i", 0.4602, 0.7077, 0.8466], ["Br", "2i", 0.4785, 0.0217, 0.7174]], "relaxed_in": "r²SCAN+U+rVV10 (U = 2.7 eV on Mo)", "starting_structure": "a measured one from the Crystallography Open Database"}, "values": {"electron_mass_mₑ": 17, "electron_masses_by_direction_mₑ": {"at 5° from [011]": 9.1, "at 23° from b": 17, "normal to the bc plane": "over 50"}, "electron_density_of_states_mass_mₑ": 6.4, "effective_density_of_conduction_states_at_300_K_per_cm3": 4.1e+20, "conduction_bottom_at": "zone-boundary point k = (0.5, 0, 0)", "distance_to_the_next_conduction_band_of_its_spin_eV": 0.0, "distance_to_the_conduction_bottom_of_the_other_spin_eV": 0.05, "hole_mass_mₑ": 9.4, "hole_masses_by_direction_mₑ": {"at 17° from the normal to the bc plane": 5.4, "at 11° from [011]": 11, "at 24° from b": 22}, "hole_density_of_states_mass_mₑ": 9.3, "effective_density_of_valence_states_at_300_K_per_cm3": 7.1e+20, "valence_top_at": "near k = (0.25, 0.41, −0.27)", "distance_to_the_next_valence_band_of_its_spin_eV": 0.0, "distance_to_the_valence_top_of_the_other_spin_eV": 0.01}, "ground_state": {"method": "r²SCAN+U+rVV10", "program": "dft", "energy_above_hull_meV_per_atom": 278, "magnetic_order": "ferrimagnetic"}, "notes_on_the_results": {"notes": ["Electrons, whose edge lies at the zone-boundary point k = (0.5, 0, 0): 9.13 mₑ at 5° from [011], 16.8 at 23° from b and 360 normal to the bc plane, with a harmonic mean of 17.5. Their density-of-states mass, that of one band with both spins which would hold as many carriers as all their valleys do, is 6.43 mₑ. At the edge's own wavevector, the next band of its spin lies 0.06 eV higher. Among the states within 0.1 eV of the edge, that vertical distance falls to zero. The other spin's edge lies about 0.05 eV higher.", "HSE06 puts the valence top near k = (0.25, −0.5, 0.5), so the holes' masses may differ from these.", "The remaining notes are on the crystal's structure and ground state.", "The lowest calculated mixture of competing phases rests on the fitted energy of Mo, with which that metal's compounds are usually off by 0.1 eV for each of its atoms, and seldom by over 0.3. Alloys and other metal-rich compounds of Mo are left out in r²SCAN+U+rVV10, and one of them might lower the mixture.", "The gap in r²SCAN+U+rVV10 may be too narrow, but a U on Mo or W can also open a gap in a crystal that is really a metal."], "on_the_method": {"known_error": "We have no test on magnets or on bands as narrow as its electrons' and holes', whose masses depend strongly on the functional and the U, and whose real carriers often hop as small polarons."}}, "run_times": {"this_property": ["r²SCAN+U+rVV10 single point with band energies, 10 runs (40 atoms, 48 k-points, spin-polarised): from 2.6 min (bands at 1 k-point) to 5.8 min (bands at 141 k-points) on 16 vCPUs (AMD EPYC), summing to 49 min.", "BoltzTraP2, band interpolation and Boltzmann transport (40 atoms, 57 bands, 556 irreducible k-points): 13 s on 4 vCPUs (AMD EPYC).", "Together these used 13 vCPU-hours."]}}